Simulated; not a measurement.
{"formula": "Cr2Pd9Ag", "space_group": "P4/mmm", "property": "magnetic ground state among collinear orders", "method": {"name": "r²SCAN", "program": "dft", "known_error": "On metals of V to Ni other than oxides and halides in our tests, it told rightly whether a magnet has a net moment or is an antiferromagnet in 82 of 96, made strong magnets' net moments 14% too large on average, and gave moments to 13 of 22 that have no magnetic order. Its competing phases and elements may have used any of our builds. Put on one zero, their energies agreed within 0.13 meV per atom in nine of ten, but about one magnetic run in fifty ended in another state."}, "notes": ["The moments are spins alone, and a site's is that within a sphere whose radius is about 0.4 of its atom's shortest bond.", "r²SCAN puts the magnetic metals Cr, Fe and Co too low in energy beside many of their compounds, so one that has been made can seem unstable, most of all where that element is among its competing phases.", "Plain r²SCAN's moments in the antiferromagnetic metals that we tested were about right where the measured ones are large, but 1 to 2 μB too high where those are about 2 μB or less. Plain r²SCAN also gives moments, small or large, to many metals that have no magnetic order."], "caution": "Some of these results are doubtful; see the notes after them.", "values": {"magnetic_order": "antiferromagnetic", "kind_of_order_is_decided_in_this_method": true, "net_moment_μB_per_formula_unit": 0.0, "site_moments_μB": {"Cr": [3.36, -3.36]}, "list_of_orders": [{"order": "the ground state's order (spins opposed in all of the Cr–Cr pairs at 3.87 Å, all at 3.91 Å and all at 7.88 Å)", "energy_meV_per_magnetic_atom": -133}, {"order": "spins opposed in all of the Cr–Cr pairs at 3.87 Å, all at 3.91 Å and none at 7.88 Å", "energy_meV_per_magnetic_atom": -130}, {"order": "spins opposed in none of the Cr–Cr pairs at 3.87 Å, all at 3.91 Å and all at 7.88 Å", "energy_meV_per_magnetic_atom": -56}, {"order": "spins opposed in none of the Cr–Cr pairs at 3.87 Å, all at 3.91 Å and none at 7.88 Å", "energy_meV_per_magnetic_atom": -50}, {"order": "parallel spins", "energy_meV_per_magnetic_atom": 0}]}, "structure": {"cell": {"a": 3.915, "c": 11.725}, "sites": [["Cr", "2g", 0, 0, 0.3342], ["Pd", "1c", 0.5, 0.5, 0], ["Pd", "2e", 0, 0.5, 0.5], ["Pd", "2h", 0.5, 0.5, 0.3367], ["Pd", "4i", 0, 0.5, 0.1732], ["Ag", "1a", 0, 0, 0]], "relaxed_in": "r²SCAN", "starting_structure": "a calculated one from the Alexandria database"}, "ground_state": {"method": "r²SCAN", "program": "dft", "energy_above_hull_meV_per_atom": 5}, "notes_on_the_results": {"notes": ["By their coarse meshes of k-points, the list's energies can be several meV off.", "Spins are opposed in all of the Cr–Cr pairs at 3.89 Å and in all at 3.91 Å.", "This is the lowest state found from 12 collinear starts. The list's distances and energies, per Cr, are from rougher runs with fewer k-points, on the structure relaxed from parallel spins. With the two compared states relaxed and with the full k-points, this state lies 128 meV per Cr below parallel spins. The list leaves out further states, from −33 up."]}}